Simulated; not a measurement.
{"formula": "Mg4FeO5", "space_group": "P-1", "property": "effective masses", "method": {"name": "r²SCAN+U without spin–orbit coupling or phonons, as the bare bands' conductivity masses, averaged over each edge's carriers at 300 K", "program": "The DFT code and BoltzTraP2 26.3.1"}, "notes": ["A carrier's mass is the harmonic mean over directions.", "The distance to the next band is the least at one k-point, among the states within 0.1 eV of the edge.", "The moments are held in their order, which a real crystal may have lost at 300 K. Another order, even of nearly the same energy, can halve or double a heavy mass.", "Values are capped at 50 mₑ. A heavier mass is only rough, and the interpolation's noise can make it far too light.", "These masses can depend strongly on the U, and with the same U two codes differed by a quarter in one of our tests. Real carriers in such a crystal may hop as small polarons, which are left out.", "The remaining notes are on the crystal's structure and ground state.", "The crystal's structure is within 0.1 Å of space group Immm.", "In our tests on oxides, the gap in r²SCAN with a U missed measured ones by 0.5 eV on average, and was about as often too wide as too narrow.", "r²SCAN+U can choose the wrong magnetic order, or give one to a crystal that really has none.", "With a U, an order of the d orbitals can distort a crystal far more than it really does."], "caution": "Some of these results are doubtful; see the notes after them.", "structure": {"cell": {"a": 2.99, "b": 4.23, "c": 7.914, "alpha": 105.17, "beta": 100.26, "gamma": 90.26}, "sites": [["Mg", "2i", 0.2042, 0.2018, 0.4023], ["Mg", "2i", 0.3981, 0.3965, 0.7982], ["Fe", "1a", 0, 0, 0], ["O", "1c", 0, 0.5, 0], ["O", "2i", 0.2015, 0.7006, 0.3992], ["O", "2i", 0.3845, 0.8921, 0.7909]], "relaxed_in": "r²SCAN+U (U = 2.5 eV on Fe)", "starting_structure": "a calculated one from the Materials Project"}, "values": {"electron_mass_mₑ": 11, "electron_masses_by_direction_mₑ": {"along a": 4.2, "at 6° from the normal to the ac plane": "over 50", "at 12° from c": "over 50"}, "electron_density_of_states_mass_mₑ": 16, "effective_density_of_conduction_states_at_300_K_per_cm3": 1.6e+21, "distance_to_the_next_conduction_band_of_its_spin_eV": 0.13, "hole_mass_mₑ": 26, "hole_masses_by_direction_mₑ": {"along a": 13, "along b": 28, "normal to the ab plane": "over 50"}, "hole_density_of_states_mass_mₑ": 15, "effective_density_of_valence_states_at_300_K_per_cm3": 1.4e+21, "distance_to_the_next_valence_band_of_its_spin_eV": 1.07}, "ground_state": {"method": "r²SCAN+U", "program": "dft", "energy_above_hull_meV_per_atom": 11, "magnetic_order": "antiferromagnetic"}, "notes_on_the_results": {"notes": ["Electrons: 4.19 mₑ along a, 69 at 6° from the normal to the ac plane and 130 at 12° from c, with a harmonic mean of 11.5. Their density-of-states mass, with all bands and valleys, is 15.8 mₑ. At the edge's own wavevector, the next band of its spin lies 0.65 eV higher. Among the states within 0.1 eV of the edge, that vertical distance falls to about 0.13 eV.", "Holes: 12.6 mₑ along a, 27.8 along b and 560 normal to the ab plane, with a harmonic mean of 25.6. Their density-of-states mass, with all bands and valleys, is 14.9 mₑ. At the edge's own wavevector, the next band of its spin lies 1.15 eV lower. Among the states within 0.1 eV of the edge, that vertical distance falls to about 1.07 eV.", "The magnetic cell is twice as large as the crystal's primitive cell. That folds the bands, so the next band can be the same one, brought from another wavevector.", "The remaining notes are on the crystal's structure and ground state.", "The crystal's relaxation began in space group Immm with 10 atoms in the primitive cell, and didn't keep that symmetry.", "The lowest calculated mixture of competing phases rests on the fitted energy of Fe, with which that metal's compounds are usually off by 0.1 eV for each of its atoms, and seldom by over 0.3. Alloys and other metal-rich compounds of Fe are left out in r²SCAN+U, and one of them might lower the mixture."], "on_the_method": {"known_error": "We have no test on magnets or on bands as narrow as its electrons' and holes', whose masses depend strongly on the functional and the U, and whose real carriers often hop as small polarons."}}, "run_times": {"this_property": ["r²SCAN+U single point with band energies, 5 runs (20 atoms, 260 k-points, spin-polarised): from 26 s (bands at 80 k-points) to 50 s (bands at 320 k-points) on 16 vCPUs (AMD EPYC), summing to 3.5 min.", "BoltzTraP2, band interpolation and Boltzmann transport (20 atoms, 8 bands, 508 irreducible k-points): 16 s on 4 vCPUs (AMD EPYC).", "Together these used 57 vCPU-minutes."]}}